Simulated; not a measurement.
{"material": "A free film of polar orthorhombic (Pca2₁) ZrO2 with (101) faces, 8 layers of cations thick, at its crystal's own lattice, with 1 × (F⁻ added on the polarisation's positive face and O replaced by F on its negative one) in the cell", "series": ["A free film of a compound in the phase polar orthorhombic (Pca2₁) with (101) faces, 8 layers of cations thick, at its crystal's own lattice, with 1 × (F⁻ added on the polarisation's positive face and O replaced by F on its negative one) in the cell. What changes is the compound.", "A free film of polar orthorhombic (Pca2₁) ZrO2 with (101) faces, 8 layers of cations thick, at its crystal's own lattice. What changes is what cancels the polarisation's bound charge.", "A free film of polar orthorhombic (Pca2₁) ZrO2 with (101) faces, at its crystal's own lattice, with 1 × (F⁻ added on the polarisation's positive face and O replaced by F on its negative one) in the cell. What changes is the thickness.", "A free film of polar orthorhombic (Pca2₁) ZrO2 with (101) faces, 8 layers of cations thick, at its crystal's own lattice, with n × (F⁻ added on the polarisation's positive face and O replaced by F on its negative one) in the cell. What changes is the number n."], "method": "Plane-wave PAW DFT in VASP 6.6.1, with static nuclei and a 600 eV cutoff, on a neutral periodic film of Zr16O31F2 with 14 Å of vacuum and a dipole correction. It was cut from the crystal's r²SCAN+rVV10 structure (indexed on a cell of 5.273, 5.062 and 5.085 Å at 90.0°, 90.0° and 90.0°), with a face of 5.062 × 7.325 Å at 90.0°. Energies are on a 2×1 k-mesh that is shifted off Γ. Levels are on a 2×2 one with Γ, which can miss a band's edge, and so are HSE06's energies, as differences from r²SCAN+rVV10's. One-shot HSE06 is HSE06's energy and levels on r²SCAN+rVV10's orbitals, without self-consistency. There is no vibrational energy, substrate or electrode. The learned potential PET-MAD, with an electrostatic term of ours, relaxed 1055 arrangements of a face on 2 cuts of the crystal, with the inside held, and then 54 whole films. It also relaxed 2 starts made from the forms that like films take at another thickness or strain, in a smaller cell or in a like compound. With steps from PET-MAD, r²SCAN+rVV10 relaxed 4 structures, and this is the lowest that keeps the phase. The others ended +0.06, +0.08 and +0.14 eV from it. No larger cell was searched, and no other phase unless this film or a like one fell into it. Every atom was free, with no symmetry. The other functionals' values are single points on that structure and on its crystal's. By our own marks, a film keeps its phase if at most a twentieth of its middle layers' bonds break, as few are new, and as vectors they lie within 0.35 Å of the crystal's on average. A bond that moves by over 1.2 Å counts as broken.", "known_errors": ["We have no measured energy for this sort of ending.", "The crystals' ionisation energies in HSE06, one-shot or self-consistent, against 9 from photoemission on oxides and GaN: 7% off on average (our mark is 10%), and 3 are too large in size; the changes between them are 71% off (mark 50%), and 24 of 27 go the right way. This missed our marks.", "A search with twice the effort, from another seed, found a lower form, by over 0.02 J/m², in 3 of 34 films with an ending or moved ions that keep their phase. The largest gain was 0.09 J/m², or 8% of their mean surface energy.", "The records give the forms so found, but a film with no such start may have missed as much.", "In PBEsol, Quantum ESPRESSO's energies for each area differ from VASP's by 1.1% on average, in 82 of our bare films.", "On average over the 319 of our bare ZrO2 films that had both, one-shot HSE06 differs from self-consistent HSE06 by 0.2% in the energy for each area, +0.05 eV (+0.6%) in the ionisation energy and +0.12 eV (+2.4%) in the gap."], "doubts": ["Some of these results are doubtful; see the notes after them."], "thickness_at_the_crystal's_density_nm": 1.46, "r²SCAN+rVV10_phase": "Of the 81 bonds that its middle has as cut, it has broken 0, and it has made 0 new. As vectors they lie 0.13 Å from the crystal's. The coordination there is 6.7. So it keeps its phase.", "energies": {"about": "The film's energy over that of its crystal and the gases, for the area of its two faces, so it's their mean. The cell takes up 2 HF and gives off 1 H2O, as free molecules at 0 K.", "surface_energy_J_per_m2": {"r²SCAN+rVV10": 1.215, "r²SCAN": 0.992, "PBEsol": 0.952, "LDA": 1.153, "one-shot HSE06": 0.925, "HSE06": 0.923, "spread_as_percent_of_the_main_value": 24}, "the_compound's_usual_phase": "monoclinic (P2₁/c)", "the_film's_energy_over_that_phase's_crystal_and_the_gases_meV_per_cation": {"r²SCAN+rVV10": 386.3, "r²SCAN": 336.9, "PBEsol": 327.8, "LDA": 373.6, "one-shot HSE06": 330.1, "HSE06": 329.8}, "its_own_crystal's_part_of_that_meV_per_cation": {"r²SCAN+rVV10": 34.8, "r²SCAN": 50.0, "PBEsol": 52.3, "LDA": 40.1, "one-shot HSE06": 62.4, "HSE06": 62.7}, "energy_of_the_change_from_the_bare_film_eV": {"for": "each pair of charges", "r²SCAN+rVV10": -4.296, "r²SCAN": -4.209, "PBEsol": -3.848, "LDA": -4.028, "one-shot HSE06": -3.957, "HSE06": -3.957, "methods_agree_on_the_sign": "yes"}}, "r²SCAN+rVV10_stress": {"about": "The film's stress beyond its crystal's, as the mean of its two faces. It's positive where a face would shrink, and x is along the cell's first axis.", "surface_stress_N_per_m": {"xx": 0.31, "yy": 4.82, "xy": -0.53}}, "r²SCAN+rVV10_polarisation": {"the_crystal's_bound_charge_by_formal_charges": "0.91 e on each face of the cell (39 μC/cm²), positive on the bottom", "opposite_charge_of_the_moved_ions_e": 1, "cations'_mean_shift_against_the_anions_along_x_y_and_the_normal_A": {"in_the_crystal": [0.0, -0.201, -0.208], "in_the_film's_middle": [-0.001, -0.221, -0.235]}, "about_that_shift": "The film's is the crystal's, plus the mean change in each middle cation's offset from the centre of the 8 anions that are its nearest in the unstrained crystal.", "that_shift_in_the_middle_along_the_crystal's_as_percent_of_it": 111}, "levels_eV": {"the_top's_vacuum_over_the_bottom's": {"r²SCAN+rVV10": 0.67, "r²SCAN": 0.67, "PBEsol": 0.64, "LDA": 0.65, "HSE06": 0.67}, "about_the_edges": "Against the vacuum beside each face. The film's own edges are its last filled and first empty levels, wherever in the film they lie. The crystal's edges are those of the bulk, placed by the mean potential at the middle layers' cations, so they leave out surface states and confinement.", "the_film's_own_edges": {"r²SCAN+rVV10": {"top": {"ionisation_energy": 7.47, "electron_affinity": 3.32}, "bottom": {"ionisation_energy": 6.79, "electron_affinity": 2.64}, "gap": 4.15}, "one-shot HSE06": {"top": {"ionisation_energy": 8.22, "electron_affinity": 2.87}, "bottom": {"ionisation_energy": 7.54, "electron_affinity": 2.2}, "gap": 5.34}, "HSE06": {"top": {"ionisation_energy": 8.21, "electron_affinity": 2.92}, "bottom": {"ionisation_energy": 7.54, "electron_affinity": 2.25}, "gap": 5.28}}, "the_crystal's_edges": {"r²SCAN+rVV10": {"top": {"ionisation_energy": 7.56, "electron_affinity": 3.18}, "bottom": {"ionisation_energy": 6.89, "electron_affinity": 2.51}, "gap": 4.38}, "one-shot HSE06": {"top": {"ionisation_energy": 8.31, "electron_affinity": 2.71}, "bottom": {"ionisation_energy": 7.63, "electron_affinity": 2.03}, "gap": 5.6}, "HSE06": {"top": {"ionisation_energy": 8.28, "electron_affinity": 2.78}, "bottom": {"ionisation_energy": 7.61, "electron_affinity": 2.11}, "gap": 5.5}}, "change_in_the_crystal's_ionisation_energy_from_the_bare_film_as_the_faces'_mean": {"r²SCAN+rVV10": 0.44, "one-shot HSE06": 0.44, "HSE06": 0.45, "methods_agree_on_the_sign": "yes"}}, "r²SCAN+rVV10_structure": {"about": "Coordinations are Hoppe's effective ones, with their weighted bond lengths. An anion's charge is Bader's, with its hydrogens'. A face's anions are those down to 1.2 Å under its outer layer of cations.", "space_group_within_0.05_A": "P1", "its_cut_leaves_two_like_faces": false, "the_crystal": {"coordination": 6.8, "bond_A": 2.148, "bader_charge_e": 2.68, "anions": ["4 O on 3 cations at 2.12 Å, -1.33 e", "4 O on 4 cations at 2.19 Å, -1.35 e"]}, "layers_of_cations_from_the_top": {"coordination": [5.1, 6.5, 6.7, 6.6, 6.7, 6.8, 6.6, 5.1], "bond_A": [2.06, 2.145, 2.147, 2.146, 2.15, 2.16, 2.168, 2.075], "bader_charge_e": [2.64, 2.68, 2.68, 2.68, 2.68, 2.68, 2.67, 2.63]}, "spacings_between_them_A": [1.657, 1.934, 1.794, 1.837, 1.832, 1.838, 1.674], "their_changes_from_the_crystal's_percent": [-9.5, 5.7, -2.0, 0.4, 0.1, 0.4, -8.5], "each_face's_anions_and_any_foreign_ones_inside": {"top": ["1 F on 1 cation at 1.92 Å, -0.71 e", "4 O on 3 cations at 2.13 Å, -1.32 e"], "bottom": ["1 F on 2 cations at 2.25 Å, -0.78 e", "1 O on 2 cations at 2.03 Å, -1.27 e", "3 O on 3 cations at 2.17 Å, -1.32 e"]}, "cell_A": [[5.062, 0.0, 0.0], [0.0, 7.325, 0.0], [0.0, 0.0, 29.5]], "fractional_positions": {"F": "0.8065 0.2217 0.7634; 0.8882 0.1393 0.2515", "O": "0.4892 0.5032 0.7032; 0.9759 0.5360 0.6959; 0.5536 0.0021 0.6954; 0.0637 0.2095 0.6667; 0.9493 0.8304 0.6386; 0.4492 0.7317 0.6371; 0.5209 0.2658 0.6346; 0.9282 0.4844 0.6012; 0.5488 0.9913 0.5785; 0.0734 0.1074 0.5758; 0.4664 0.5107 0.5709; 0.0703 0.7480 0.5412; 0.4600 0.2461 0.5147; 0.9282 0.3694 0.5119; 0.5369 0.7688 0.5107; 0.9210 0.0103 0.4818; 0.5418 0.5046 0.4526; 0.0782 0.6397 0.4512; 0.4571 0.0264 0.4479; 0.0888 0.2693 0.4210; 0.9155 0.9136 0.3916; 0.4604 0.7723 0.3910; 0.5489 0.2795 0.3830; 0.9115 0.5408 0.3645; 0.0790 0.1960 0.3305; 0.4462 0.5546 0.3267; 0.5485 0.0270 0.3210; 0.1025 0.8356 0.3088; 0.8676 0.5366 0.2758; 0.4095 0.3150 0.2625; 0.3635 0.8173 0.2366", "Zr": "0.7343 0.2780 0.7010; 0.7040 0.7406 0.6894; 0.2395 0.4754 0.6442; 0.2804 0.0106 0.6339; 0.7349 0.7295 0.5770; 0.7302 0.2645 0.5700; 0.2637 0.9915 0.5165; 0.2664 0.5197 0.5088; 0.7354 0.2458 0.4532; 0.7318 0.7827 0.4476; 0.2696 0.5047 0.3942; 0.2703 0.0447 0.3824; 0.7525 0.7666 0.3358; 0.7233 0.3152 0.3162; 0.2560 0.0511 0.2702; 0.2460 0.5898 0.2683"}}, "notes_on_the_results": {"doubts": ["The bare film that its change counts from is only metastable, 0.24 J/m² over one that has left the phase, in r²SCAN+rVV10."]}, "run_times": ["a crystal's r²SCAN+rVV10 relaxation in VASP, with steps from PET-MAD, 10 runs (12 to 24 atoms): 274 to 1,537 s each on 16 vCPUs (AMD EPYC, Intel Xeon).", "a search of the faces with the learned potential PET-MAD, 6 runs (48 to 49 atoms): 188 to 697 s each on 16 vCPUs (AMD EPYC, Intel Xeon).", "a film's r²SCAN+rVV10 relaxation in VASP, with steps from PET-MAD, 13 runs (48 to 49 atoms): 327 to 2,246 s each on 16 vCPUs (AMD EPYC, Intel Xeon).", "relaxations with the learned potential PET-MAD, 7 runs (48 to 49 atoms): 30 to 98 s each on 8 vCPUs (AMD EPYC, Intel Xeon).", "a film's single points in VASP, in r²SCAN+rVV10, r²SCAN, PBEsol and the LDA, with Bader's charges by critic2, 2 runs (48 to 49 atoms): 662 to 730 s each on 16 vCPUs (AMD EPYC).", "a film's one-shot HSE06 single point in VASP, after one in r²SCAN+rVV10, 2 runs (48 to 49 atoms): 880 to 890 s each on 16 vCPUs (AMD EPYC).", "a film's HSE06 single point in VASP, after one in r²SCAN+rVV10, 2 runs (48 to 49 atoms): 4,817 to 6,883 s each on 32 vCPUs (AMD EPYC, Intel Xeon).", "a crystal's single points in VASP, in r²SCAN+rVV10, r²SCAN, PBEsol and the LDA, with Bader's charges by critic2 (12 atoms): 180 s on 8 vCPUs (AMD EPYC).", "a crystal's one-shot HSE06 single point in VASP, after one in r²SCAN+rVV10, 3 runs (12 atoms): 143 to 197 s each on 8 vCPUs (AMD EPYC, Intel Xeon).", "a crystal's HSE06 single point in VASP, after one in r²SCAN+rVV10, 3 runs (12 atoms): 1,148 to 1,358 s each on 32 vCPUs (AMD EPYC).", "a crystal's single points in VASP, in r²SCAN+rVV10, r²SCAN, PBEsol and the LDA, with Bader's charges by critic2, 2 runs (12 atoms): 179 to 240 s each on 16 vCPUs (AMD EPYC).", "a crystal's r²SCAN+rVV10 relaxation in VASP, with steps from PET-MAD, 2 runs (12 atoms): 330 to 446 s each on 8 vCPUs (Intel Xeon).", "a molecule's r²SCAN+rVV10 relaxation in VASP, and its single points in the other functionals, 2 runs (2 to 3 atoms): 457 to 496 s each on 16 vCPUs (AMD EPYC)."]}